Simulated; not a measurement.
{"formula": "Y5Al4", "space_group": "P2_1/c", "property": "orbital make-up of the electronic states", "method": {"name": "r²SCAN, with Löwdin's projections of the states", "program": "our DFT code", "known_error": "In our tests on 61 crystals, our DFT code and VASP agreed within 0.05 eV on a centre and 1 point on a share nine times in ten, but another choice of orbitals often changes a share by 10 to 60% of itself, and typically moves a centre by 0.1 eV, or by 0.3 for an early metal's d and 0.7 for a metal's p."}, "notes": ["Our DFT code projects the states on free atoms' orbitals, made orthogonal by Löwdin's method, and our own script averages over energy, so counts and shares are approximate.", "A shell's centre is the mean energy of the middle 80% of its filled states, over all its element's atoms, and its marks are the means around their 10% and 90% points. Its count includes its share of the bonds, so a formally empty shell has one too.", "Energies are from the Fermi level, and states are counted down to −17 eV. A shell may have gaps between its marks, so its centre is a mean and needn't be a level. Weight in a distant band can pull a mark far out, and the centre too.", "Densities of states are of both spins, and are converged to about 5%, except beside narrow peaks and in dips. Those at the Fermi level are averaged over about 0.1 eV, so beside a steep edge they take in its tail.", "The rest of the states lies in shells that aren't named, such as most elements' outer s, or in no orbital, as between the atoms. Most metals' empty p shells aren't projected on, so their neighbours' counts and shares take in part of that weight.", "The d shell of Y is wide enough to take in part of the neighbours' states, so its weight in the filled states and at the Fermi level can be too high."], "values": {"filled_shells": {"Y 4d": {"electrons_per_atom": 1.9, "centre_eV": -1.33, "lower_mark_eV": -4.3, "upper_mark_eV": -0.2}, "Al 3p": {"electrons_per_atom": 2.5, "centre_eV": -1.43, "lower_mark_eV": -3.9, "upper_mark_eV": -0.3}}, "states_at_the_fermi_level_per_eV_per_atom": 0.76, "mean_states_per_eV_per_atom_in_ranges_from_the_fermi_level": {"−1.5 to 0 eV": 0.96, "−0.3 to 0 eV": 0.99, "0 to 0.3 eV": 0.48, "0 to 1.5 eV": 0.75}, "shares_at_the_fermi_level_percent": {"Y 4d": 60, "Al 3p": 35, "the rest": 5}, "states_at_the_fermi_level_per_eV_per_atom_of_its_element": {"Y 4d": 0.82, "Al 3p": 0.59}}, "structure": {"cell": {"a": 8.074, "b": 8.117, "c": 7.621, "beta": 106.95}, "sites": [["Y", "2a", 0, 0, 0], ["Y", "4e", 0.2583, 0.1807, 0.7516], ["Y", "4e", 0.3064, 0.682, 0.9255], ["Al", "4e", 0.0115, 0.6203, 0.1197], ["Al", "4e", 0.4214, 0.0259, 0.1325]], "relaxed_in": "r²SCAN", "starting_structure": "a calculated one from the Open Quantum Materials Database"}, "ground_state": {"method": "r²SCAN", "program": "our DFT code", "energy_above_hull_meV_per_atom": 44, "magnetic_order": "none"}, "notes_on_the_results": {"notes": ["Within 1.5 eV of the Fermi level the density of states, per eV and atom and averaged over about 0.1 eV, is highest (1.22) at −0.75 eV. It stays above half of that from −1.33 to +0.08 eV. Within 1.5 eV of the Fermi level it is lowest (0.39) at +0.20 eV.", "The remaining notes are on the crystal's structure and ground state.", "Another structure of this formula, one from Alexandria in space group C2/m, lies 24 meV per atom below the crystal."]}, "run_times": {"this_property": ["Our DFT code, r²SCAN single point with density of states (18 atoms, 5×5×5 k-mesh, 648-point k-mesh for the density of states): 55 s on 16 vCPUs (AMD EPYC)."]}}